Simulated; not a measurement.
{"formula": "Cr3Nb5Se20", "space_group": "Pm", "property": "magnetic ground state among collinear orders", "method": {"name": "r²SCAN+rVV10", "program": "dft", "known_error": "On metals of V to Ni other than oxides and halides in our tests, it told rightly whether a magnet has a net moment or is an antiferromagnet in 82 of 96, made strong magnets' net moments 14% too large on average, and gave moments to 13 of 22 that have no magnetic order. Its competing phases and elements may have used any of our builds. Put on one zero, their energies agreed within 0.13 meV per atom in nine of ten, but about one magnetic run in fifty ended in another state."}, "notes": ["The moments are spins alone, and a site's is that within a sphere whose radius is about 0.4 of its atom's shortest bond.", "A label such as Cr1 counts that element's sites, in the structure's order.", "The polarisation is averaged over about 0.1 eV.", "Moments that are too large can reverse the polarisation's sign, as they do in iron.", "In our tests, without rVV10, r²SCAN made most magnetic metals' net moments too large, a few by over half. A weak moment can be several times too large, and even a large one may not be real.", "Without a U, r²SCAN+rVV10 can turn an insulating sulfide or selenide with moments into a metal, as r²SCAN did GaV₄S₈ in our tests, though most such metals had no gap in HSE06 either."], "caution": "Some of these results are doubtful; see the notes after them.", "values": {"magnetic_order": "ferromagnetic", "kind_of_order_is_decided_in_this_method": false, "net_moment_μB_per_formula_unit": 8.87, "magnetisation_T": 0.17, "site_moments_μB": {"Cr1": 2.8, "Cr2": 2.83, "Cr3": 2.83, "Nb1": 0.04, "Nb3": 0.06, "Nb4": 0.16, "Nb5": 0.04, "Se1": -0.03, "Se8": -0.13, "Se9": -0.03, "Se10": -0.1, "Se11": -0.04, "Se14": -0.1, "Se16": -0.13, "Se19": -0.03, "Se20": -0.1}, "spin_polarisation_at_fermi_level_percent": 1, "list_of_orders": [{"order": "spins opposed in none of the Cr1–Cr1 pairs at 3.53 Å, none of the Cr2–Cr3 pairs at 7.30 Å, all of the Cr1–Cr3 pairs at 7.91 Å and none of the Cr1–Cr2 pairs at 10.52 Å", "energy_meV_per_magnetic_atom": -0.4}, {"order": "parallel spins", "energy_meV_per_magnetic_atom": 0}, {"order": "spins opposed in none of the Cr1–Cr1 pairs at 3.53 Å, none of the Cr2–Cr3 pairs at 7.30 Å, none of the Cr1–Cr3 pairs at 7.91 Å and all of the Cr1–Cr2 pairs at 10.52 Å", "energy_meV_per_magnetic_atom": 0.1}, {"order": "spins opposed in all of the Cr1–Cr1 pairs at 3.53 Å, half of the Cr2–Cr3 pairs at 7.30 Å, half of the Cr1–Cr3 pairs at 7.91 Å and all of the Cr1–Cr2 pairs at 10.52 Å", "energy_meV_per_magnetic_atom": 20}]}, "structure": {"cell": {"a": 9.266, "b": 3.529, "c": 18.837, "beta": 90.51}, "sites": [["Cr", "1a", 0, 0, 0], ["Cr", "1a", 0.4847, 0, 0.5072], ["Cr", "1b", 0.7496, 0.5, 0.6086], ["Nb", "1a", 0.0463, 0, 0.7324], ["Nb", "1a", 0.5203, 0, 0.2472], ["Nb", "1b", 0.1919, 0.5, 0.3798], ["Nb", "1b", 0.2293, 0.5, 0.1006], ["Nb", "1b", 0.7223, 0.5, 0.8705], ["Se", "1a", 0.0371, 0, 0.1336], ["Se", "1a", 0.0252, 0, 0.3125], ["Se", "1a", 0.0115, 0, 0.4377], ["Se", "1a", 0.4373, 0, 0.1057], ["Se", "1a", 0.4033, 0, 0.3793], ["Se", "1a", 0.5498, 0, 0.8045], ["Se", "1a", 0.5444, 0, 0.9293], ["Se", "1a", 0.5641, 0, 0.6338], ["Se", "1a", 0.9345, 0, 0.8702], ["Se", "1a", 0.9433, 0, 0.5964], ["Se", "1b", 0.1966, 0.5, 0.9725], ["Se", "1b", 0.2241, 0.5, 0.6728], ["Se", "1b", 0.216, 0.5, 0.7981], ["Se", "1b", 0.2901, 0.5, 0.5169], ["Se", "1b", 0.3068, 0.5, 0.244], ["Se", "1b", 0.6698, 0.5, 0.4822], ["Se", "1b", 0.7, 0.5, 0.1895], ["Se", "1b", 0.6902, 0.5, 0.3144], ["Se", "1b", 0.8346, 0.5, 0.7363], ["Se", "1b", 0.8125, 0.5, 0.0101]], "relaxed_in": "r²SCAN+rVV10", "starting_structure": "a calculated one from the Materials Project"}, "ground_state": {"method": "r²SCAN+rVV10", "program": "dft", "energy_above_hull_meV_per_atom": 11}, "notes_on_the_results": {"notes": ["By their coarse meshes of k-points, the list's energies can be several meV off.", "The magnetic order is undecided, since the lowest states are too close to rank with confidence. One of them has opposed spins and no net moment, and the values are for another.", "No state is clearly lower than this one, of those found from 20 collinear starts. The list's distances and energies, per Cr, are from rougher runs with fewer k-points, on the structure relaxed from parallel spins. With the two compared states relaxed and with the full k-points, the best other state lies 0.4 meV per Cr lower. That is so slight that parallel spins are shown by convention. The list leaves out further states, from +0.2 up."]}}